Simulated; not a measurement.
{"formula": "SrCa3Hf4O12", "space_group": "Pm", "property": "point defect", "of": {"defect": "N on O's site", "site": ["O", "2c", 0.6947, 0.3063, 0.6648]}, "method": {"name": "DD-RSH-CAM supercell at one k-point, with the atoms held where r²SCAN left them after a search in PBEsol, and corrected for its size", "program": "VASP 6.6.1, with our DFT code for the band gap and the permittivities, and pydefect 0.10.1 for the correction", "known_error": "Four deep acceptors' levels were 0.4 to 1.2 eV deeper than measured."}, "notes": ["The remaining notes are on the crystal's structure and ground state.", "The gap in r²SCAN is typically 20 to 30% too narrow, by our tests."], "caution": "Some of these results are doubtful; see the notes after them.", "values": {"host_band_gap_eV": 7.51, "stable_charges": [3, 2, 1, 0, -1], "further_charges_may_be_stable": true, "transition_levels": [{"charges": "+3/+2", "above_valence_band_eV": 2.5, "below_conduction_band_eV": 5.01}, {"charges": "+2/+1", "above_valence_band_eV": 2.57, "below_conduction_band_eV": 4.94}, {"charges": "+1/0", "above_valence_band_eV": 2.86, "below_conduction_band_eV": 4.65}, {"charges": "0/-1", "above_valence_band_eV": 3.3, "below_conduction_band_eV": 4.21}]}, "structure": {"cell": {"a": 5.61, "b": 8.022, "c": 5.752, "beta": 89.91}, "sites": [["Sr", "1a", -0.0015, 0, -0.0039], ["Ca", "1a", 0.4754, 0, 0.5063], ["Ca", "1b", 0.4986, 0.5, 0.415], ["Ca", "1b", 0.9782, 0.5, 0.9064], ["Hf", "2c", 0.4884, 0.2531, 0.9591], ["Hf", "2c", 0.9896, 0.2522, 0.4565], ["O", "1a", 0.5664, 0, 0.9201], ["O", "1a", 0.8894, 0, 0.4405], ["O", "1b", 0.0891, 0.5, 0.4894], ["O", "1b", 0.3858, 0.5, 1.0015], ["O", "2c", 0.1965, 0.2093, 0.7491], ["O", "2c", 0.2914, 0.1982, 0.2582], ["O", "2c", 0.6947, 0.3063, 0.6648], ["O", "2c", 0.7904, 0.3024, 0.1591]], "relaxed_in": "r²SCAN", "starting_structure": "a calculated one from the Materials Project"}, "ground_state": {"method": "r²SCAN", "program": "our DFT code", "energy_above_hull_meV_per_atom": 8, "magnetic_order": "none"}, "notes_on_the_results": {"notes": ["Charges from +3 to −1 were calculated, in a supercell of 80 atoms whose images lie 11.2 Å apart. There, at one mean-value k-point, away from Γ, VASP relaxed 21 defect structures with PBEsol, and then, with r²SCAN, the best at each charge that the defect held. A relaxation stops, often at its first step in the second functional, once it is predicted to gain under 4 meV more in the first or 8 meV in the second, and that gain is counted. One that runs out of steps may have up to 50 meV left. The size correction (after Kumagai and Oba) uses a static permittivity of 24 to 37 by axis. Of three sites it is on the one that is lowest at a charge of −1, by 0.04 and 0.14 eV in PBEsol. Its other charges were started only there, and on another site its levels may differ. Of the eight sites that O has, only three were calculated.", "VASP then ran DD-RSH-CAM on five of the defect's structures and on the perfect cell, with the atoms held. Those are the states that were stable in r²SCAN or might become so, and the hybrid hasn't tested any other charge. The valence-band top is the perfect cell's highest level, moved by r²SCAN's step from its k-point to the true top, and the gap of 7.5 eV is DD-RSH-CAM's by our DFT code. These values leave out spin–orbit coupling, which narrows the ground state's gap by 0.08 eV. DD-RSH-CAM's share of exact exchange falls from 100% at short range to 24% at long range, which is the inverse of the crystal's electronic permittivity, and is half way between at 0.3 Å. Where a band edge is made of d levels whose shell isn't full, DD-RSH-CAM's gap can be far too wide: by 1 to 3 eV in the monoxides from MnO to NiO (Liu et al., 2020, J. Phys.: Condens. Matter 32, 015502). In our tests it is 0.7 eV too wide in TiO₂, whose shell is empty, and in LiCoO₂, whose cobalt has no moment, it is 6.5 eV where HSE06 gives 4.2.", "As the Fermi level rises through the gap, the defect's charge goes from +3 to +2, then +1, then 0, then −1. (+3/+2) lies 2.50 eV above the valence-band top and 5.01 eV below the conduction-band bottom. (+2/+1) lies 2.57 eV above the valence-band top and 4.94 eV below the conduction-band bottom. (+1/0) lies 2.86 eV above the valence-band top and 4.65 eV below the conduction-band bottom. (0/−1) lies 3.30 eV above the valence-band top and 4.21 eV below the conduction-band bottom.", "Counting from the valence-band top, the study from r²SCAN's energies, in HSE06's gap of 6.1 eV, has (+3/+2) at 1.51 eV; (+2/+1) at 1.52 eV; (+1/0) at 1.77 eV; (0/−1) at 2.26 eV. That puts (+3/+2) 4.56 eV, (+2/+1) 4.55 eV, (+1/0) 4.29 eV and (0/−1) 3.81 eV below HSE06's conduction-band bottom.", "At a charge of −1, it has 2 Hf at 2.03 Å and 1 Ca at 2.40 Å, where O had 2 Hf at 2.09 Å and 1 Ca at 2.39 Å. At a charge of 0, with one unpaired electron and 78% of the atoms' spin on one N, it has 2 Hf at 2.15 Å and 2 Ca at 2.48 to 2.61 Å, where O had 2 Hf at 2.09 Å and 2 Ca at 2.39 to 2.62 Å. At a charge of +1, with two unpaired electrons and 76% of the atoms' spin on one N, it has 2 Hf at 2.25 Å and 1 Ca at 2.64 Å, where O had 2 Hf at 2.09 Å and 1 Ca at 2.39 Å. At a charge of +2, with one unpaired electron and 65% of the atoms' spin on one N, it has 1 O at 1.40 Å, 1 Hf at 2.21 Å and 1 Ca at 2.52 Å, where O had 2 Hf at 2.09 Å and 1 Ca at 2.39 Å (of which 1 Hf is now 2.34 Å away), and lies 0.4 Å off the site, and one O atom has moved 1.2 Å towards the defect's site. At a charge of +3, with two unpaired electrons and 89% of the atoms' spin on one N and one O, it has 1 O at 1.29 Å and 1 Ca at 2.54 Å, where O had 2 Hf at 2.09 Å and 1 Ca at 2.39 Å (of which 2 Hf are now 2.38 Å away), and lies 0.3 Å off the site, and one O atom has moved 1.5 Å towards the defect's site.", "At a charge of +3, DD-RSH-CAM leaves a force of 2.1 eV/Å, net of any in the perfect cell, on an atom, so that state might gain up to some tenths of an eV by relaxing.", "No charge more positive than +3 was calculated, though it may reach one, so a level may be missing. Each charge's spin was chosen at a k-point that splits degenerate levels, and in PBEsol unless another came close there, so a higher one may be the true one. Only the nearest neighbours are listed, so longer bonds may be left out.", "The charge +2 is stable by only 0.03 eV, which is within this method's error, so it may not be stable at all."]}, "run_times": {"this_property": ["Our DFT code, r²SCAN DFPT permittivity and Born charges with their ground state (20 atoms, 36 k-points, further k-points of its own for the field's response): 36 s on 16 vCPUs (Intel Xeon).", "Our DFT code, RPA@r²SCAN dielectric matrix at one q-point with its ground state (20 atoms, 2 k-points, 1,080 empty bands, 150 eV screening cutoff): 28 s on 16 vCPUs (Intel Xeon).", "Our DFT code, DD-RSH-CAM single point (20 atoms, 24 k-points): 2.3 min on 16 vCPUs (Intel Xeon).", "Our DFT code, DD-RSH-CAM's screened stand-in single point with band energies (20 atoms, 24 k-points, bands at 1 k-point): 1.7 min on 16 vCPUs (Intel Xeon).", "Our DFT code, r²SCAN single point (20 atoms, 36 k-points): 23 s on 4 vCPUs (Intel Xeon).", "Our DFT code, HSE06 single point with band energies (20 atoms, 24 k-points, bands at 1 k-point): 90 s on 16 vCPUs (Intel Xeon).", "Our DFT code, r²SCAN single point with band energies (20 atoms, 84 k-points, bands at 4 k-points): 39 s on 4 vCPUs (Intel Xeon).", "Our DFT code, r²SCAN DFPT Γ-point phonons, permittivity and Born charges with their ground state (20 atoms, 36 k-points, further k-points of its own for the field's response): 93 s on 16 vCPUs (AMD EPYC).", "pydefect, finite-size charge corrections, 27 runs: 2 to 3 s each on 4 vCPUs, summing to 56 s.", "Its runs, timed or not, include those on the perfect crystal, and the semilocal search for the defect's structures."]}}